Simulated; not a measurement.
{"formula": "AgAuCl6", "space_group": "C2/m", "property": "relaxed structure and formation energy", "method": {"name": "r²SCAN+rVV10", "program": "dft", "known_error": "On layered crystals in our tests, it missed measured formation enthalpies by 0.08 eV per atom and volumes by 1.9% on average. Its competing phases and elements may have used any of our builds. Put on one zero, their energies agreed within 0.13 meV per atom in nine of ten, but about one magnetic run in fifty ended in another state."}, "notes": ["DFT took every step of the relaxation. No distortion of lower symmetry was looked for, except any that an order of spins or orbitals brings, so the crystal may be unstable against one.", "The values with spin–orbit coupling rest on a further run, with no atom moved. All the others leave it out.", "The hull is built from a list of measured and predicted phases of these elements, in the same method. Most of those were relaxed by a learned potential and then loosely by DFT, which in a few left the potential's cell as it was.", "In our tests the cohesive energies of 22 transition metals missed by 0.4 eV per atom on average, and a compound carries its elements' errors in proportion.", "A label such as Cl1 counts that element's sites, in the structure's order.", "Through its 6 Cl, Ag shares edges with 2 Au. Through its 4 Cl, Au shares edges with 2 Ag.", "The formation energy is relative to fcc Ag, fcc Au and Cl₂ molecules.", "r²SCAN+rVV10 puts Cu's and Ag's filled d levels too high, so such a compound's gap is typically 1 to 2 eV too narrow, and can close."], "caution": "Some of these results are doubtful; see the notes after them.", "values": {"formation_energy_eV_per_atom": -0.429, "energy_above_hull_meV_per_atom": 54, "cohesive_energy_eV_per_atom": 2.29, "band_gap_eV": 0.82, "gap_is_direct": true, "least_direct_gap_eV": 0.82, "density_g_per_cm3": 4.01, "volume_Å3_per_atom": 26.8, "magnetic_order": "none", "formation_energy_with_spin_orbit_eV_per_atom": -0.435, "band_gap_with_spin_orbit_eV": 0.81, "least_direct_gap_with_spin_orbit_eV": 0.81, "dimensions_of_bonding": 2, "is_polar": false, "nearest_neighbours_Å": {"Cl–Cl": 2.1, "Au–Cl": 2.3, "Ag–Cl": 2.62}, "neighbours": {"Ag": "6 Cl (2 at 2.62 and 4 at 2.66 Å) [AgCl₆ octahedron, angles 75 to 105°]", "Au": "4 Cl at 2.30 Å [AuCl₄ square]", "Cl1": "1 Cl at 2.10 Å and 1 Ag at 2.62 Å (Cl–Cl–Ag 161°)", "Cl2": "1 Au at 2.30 Å and 1 Ag at 2.66 Å (Au–Cl–Ag 95°)"}, "shortest_distances_of_other_pairs_Å": {"Ag–Au": 3.67}, "lowest_mixture_of_other_formulas": [{"formula": "AgAuCl4", "space_group": "C2/c", "share_of_atoms": 0.75, "formation_energy_eV_per_atom": -0.574, "structure_is_from": "the Materials Project"}, {"formula": "Cl2", "space_group": "Cmce", "share_of_atoms": 0.25, "formation_energy_eV_per_atom": -0.207, "structure_is_from": "the Materials Project"}], "energy_above_that_mixture_meV_per_atom": 54}, "structure": {"cell": {"a": 7.27, "b": 8.262, "c": 7.346, "beta": 103.59}, "sites": [["Ag", "2a", 0, 0, 0], ["Au", "2c", 0, 0, 0.5], ["Cl", "4i", 0.3511, 0, -0.034], ["Cl", "8j", 0.0529, 0.1952, 0.2957]], "relaxed_in": "r²SCAN+rVV10", "before_relaxation": {"source": "a calculated one from the Alexandria database", "space_group": "C2/m", "cell": {"a": 7.369, "b": 10.37, "c": 7.565, "beta": 96.66}, "sites": [["Ag", "2a", 0, 0, 0], ["Au", "2c", 0, 0, 0.5], ["Cl", "4i", 0.3941, 0, 0.075], ["Cl", "8j", 0.023, 0.1571, 0.2857]]}}, "notes_on_the_results": {"notes": ["The crystal's relaxation moved far from the starting structure.", "The strongest bonds, judged by their lengths, form layers, and the shortest contact between those is Cl–Cl at 3.34 Å.", "No lower state came from starting with parallel or opposed spins.", "The band gap is direct, at the zone-boundary point k = (0, 1, 0). Here k is in the reciprocal axes of the conventional cell."]}, "run_times": {"relaxation_and_ground_state": ["The learned potential PET-MAD, first guess at the structure, which DFT may not use (8 atoms): 14 s on 4 vCPUs (AMD EPYC).", "r²SCAN+rVV10 single point, 7 runs (8 atoms): from 6 s (64 k-points, light settings) to 12 s (45 k-points, spin-polarised) on 4 vCPUs (Intel Xeon), summing to 62 s.", "r²SCAN+rVV10 single point, 5 runs: from 3 s (16 atoms, 32 k-points, spin-polarised, light settings) to 8 s (8 atoms, 240 k-points) on 16 vCPUs, summing to 27 s.", "r²SCAN+rVV10 relaxation, 3 runs (8 atoms): from 16 s (45 k-points, 4 steps) to 26 s (45 k-points, 10 steps) on 4 vCPUs (Intel Xeon), summing to 63 s.", "r²SCAN+rVV10 relaxation, 4 runs (8 atoms): from 7 s (96 k-points, 9 steps) to 13 s (192 k-points, 8 steps) on 16 vCPUs, summing to 38 s.", "r²SCAN+rVV10 single point with band energies (8 atoms, 120 k-points, bands at 172 k-points): 7 s on 16 vCPUs (Intel Xeon).", "r²SCAN+rVV10 single point with band energies (8 atoms, 120 k-points, bands at 5 k-points): 13 s on 4 vCPUs (Intel Xeon).", "r²SCAN+rVV10+SOC single point with band energies (8 atoms, 63 k-points, bands at 11 k-points): 8 s on 16 vCPUs (Intel Xeon).", "Together these used 31 vCPU-minutes."]}}